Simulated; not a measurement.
{"series": "Ions by the loss of H from MH2Br2, in the gas", "what_changes": "the central atom, M", "about": "These values are gathered from the members' own records, and the series may have further members that aren't given here. A pair of members is compared in the methods that have both. The methods disagree on it if two put it in opposite orders, each by more than any stated margin, and it's otherwise too close to tell if one is within that margin. Signs are counted likewise. A percentage is null where the mean size is within the margin. Agreement between methods doesn't show that they're right.", "quantities": [{"quantity": "the threshold at 0 K of dissociative attachment, with the electron on what is lost, in eV", "methods_and_checks": ["A threshold is the least energy that an electron has to bring for the parts at rest, with no barrier or resonance calculated, and a negative one means that the step gives out energy. Single points in PySCF, in a triple-zeta basis with diffuse functions (quadruple zeta for CCSD(T)), on ωB97X-D3(BJ) structures, with a shared spin–orbit shift and, unless the value is vertical, zero-point energy. A member may never have been made. Each ion has the lowest form that any start reached. Other isomers weren't searched for, and may lie lower. Thresholds of attachment aren't checked against measurements."], "members": [{"member": "e⁻ + CH2Br2 → CHBr2 + H⁻", "ωB97M-V": 3.36, "PBE0-D3(BJ)": 3.37, "r²SCAN-D4": 3.21, "B2GP-PLYP-D3(BJ)": 3.53, "CCSD(T)": 3.4}, {"member": "e⁻ + SiH2Br2 → SiHBr2 + H⁻", "ωB97M-V": 3.05, "PBE0-D3(BJ)": 3.0, "r²SCAN-D4": 2.9, "B2GP-PLYP-D3(BJ)": 3.19, "CCSD(T)": 3.1}, {"member": "e⁻ + GeH2Br2 → GeHBr2 + H⁻", "ωB97M-V": 2.54, "PBE0-D3(BJ)": 2.6, "r²SCAN-D4": 2.49, "B2GP-PLYP-D3(BJ)": 2.75, "CCSD(T)": 2.67}, {"member": "e⁻ + SnH2Br2 → SnHBr2 + H⁻", "ωB97M-V": 2.22, "PBE0-D3(BJ)": 2.26, "r²SCAN-D4": 2.14, "B2GP-PLYP-D3(BJ)": 2.37, "CCSD(T)": 2.29}], "agreement": {"margin": 0.05, "all methods": {"on_each_member's_sign": {"agree": 4, "disagree": 0}, "on_each_pair's_order": {"agree": 6, "disagree": 0}}, "PBE0-D3(BJ) against ωB97M-V": {"on_each_member's_sign": {"agree": 4, "disagree": 0}, "on_each_pair's_order": {"agree": 6, "disagree": 0}, "mean_difference": 0.015, "mean_absolute_difference_as_percent_of_the_mean_size": 1.4, "mean_absolute_difference_in_changes_between_members_as_percent_of_their_mean_size": 9.2}, "r²SCAN-D4 against ωB97M-V": {"on_each_member's_sign": {"agree": 4, "disagree": 0}, "on_each_pair's_order": {"agree": 6, "disagree": 0}, "mean_difference": -0.107, "mean_absolute_difference_as_percent_of_the_mean_size": 3.8, "mean_absolute_difference_in_changes_between_members_as_percent_of_their_mean_size": 9.4}, "B2GP-PLYP-D3(BJ) against ωB97M-V": {"on_each_member's_sign": {"agree": 4, "disagree": 0}, "on_each_pair's_order": {"agree": 6, "disagree": 0}, "mean_difference": 0.167, "mean_absolute_difference_as_percent_of_the_mean_size": 6.0, "mean_absolute_difference_in_changes_between_members_as_percent_of_their_mean_size": 5.9}, "CCSD(T) against ωB97M-V": {"on_each_member's_sign": {"agree": 4, "disagree": 0}, "on_each_pair's_order": {"agree": 6, "disagree": 0}, "mean_difference": 0.0725, "mean_absolute_difference_as_percent_of_the_mean_size": 2.6, "mean_absolute_difference_in_changes_between_members_as_percent_of_their_mean_size": 7.4}}}, {"quantity": "the threshold at 0 K of dissociative ionisation, in eV", "methods_and_checks": ["A threshold is the least energy that an electron has to bring for the parts at rest, with no barrier or resonance calculated, and a negative one means that the step gives out energy. Single points in PySCF, in a triple-zeta basis with diffuse functions (quadruple zeta for CCSD(T)), on ωB97X-D3(BJ) structures, with a shared spin–orbit shift and, unless the value is vertical, zero-point energy. A member may never have been made. Each ion has the lowest form that any start reached. Other isomers weren't searched for, and may lie lower. The check that follows covers only the members that are marked as within it. On 16 measured thresholds of dissociative ionisation (of halomethanes, three hydrides and three carbonyls), ωB97M-V is off by a mean of 0.25 eV (2.1%), which passes the limit of 3% that was set beforehand, as do its trends."], "members": [{"member": "e⁻ + CH2Br2 → CHBr2⁺ + H + 2 e⁻", "note": "It's within the check.", "ωB97M-V": 12.17, "PBE0-D3(BJ)": 12.07, "r²SCAN-D4": 12.0, "B2GP-PLYP-D3(BJ)": 12.07, "CCSD(T)": 12.2}, {"member": "e⁻ + SiH2Br2 → SiHBr2⁺ + H + 2 e⁻", "ωB97M-V": 11.37, "PBE0-D3(BJ)": 11.3, "r²SCAN-D4": 11.33, "B2GP-PLYP-D3(BJ)": 11.29, "CCSD(T)": 11.43}, {"member": "e⁻ + GeH2Br2 → GeHBr2⁺ + H + 2 e⁻", "ωB97M-V": 11.24, "PBE0-D3(BJ)": 11.14, "r²SCAN-D4": 11.2, "B2GP-PLYP-D3(BJ)": 11.15, "CCSD(T)": 11.3}, {"member": "e⁻ + SnH2Br2 → SnHBr2⁺ + H + 2 e⁻", "ωB97M-V": 10.94, "PBE0-D3(BJ)": 10.81, "r²SCAN-D4": 10.87, "B2GP-PLYP-D3(BJ)": 10.81, "CCSD(T)": 10.96}], "agreement": {"margin": 0.05, "all methods": {"on_each_member's_sign": {"agree": 4, "disagree": 0}, "on_each_pair's_order": {"agree": 6, "disagree": 0}}, "PBE0-D3(BJ) against ωB97M-V": {"on_each_member's_sign": {"agree": 4, "disagree": 0}, "on_each_pair's_order": {"agree": 6, "disagree": 0}, "mean_difference": -0.1, "mean_absolute_difference_as_percent_of_the_mean_size": 0.9, "mean_absolute_difference_in_changes_between_members_as_percent_of_their_mean_size": 4.7}, "r²SCAN-D4 against ωB97M-V": {"on_each_member's_sign": {"agree": 4, "disagree": 0}, "on_each_pair's_order": {"agree": 6, "disagree": 0}, "mean_difference": -0.08, "mean_absolute_difference_as_percent_of_the_mean_size": 0.7, "mean_absolute_difference_in_changes_between_members_as_percent_of_their_mean_size": 11.0}, "B2GP-PLYP-D3(BJ) against ωB97M-V": {"on_each_member's_sign": {"agree": 4, "disagree": 0}, "on_each_pair's_order": {"agree": 6, "disagree": 0}, "mean_difference": -0.1, "mean_absolute_difference_as_percent_of_the_mean_size": 0.9, "mean_absolute_difference_in_changes_between_members_as_percent_of_their_mean_size": 4.2}, "CCSD(T) against ωB97M-V": {"on_each_member's_sign": {"agree": 4, "disagree": 0}, "on_each_pair's_order": {"agree": 6, "disagree": 0}, "mean_difference": 0.0425, "mean_absolute_difference_as_percent_of_the_mean_size": 0.4, "mean_absolute_difference_in_changes_between_members_as_percent_of_their_mean_size": 3.9}}}, {"quantity": "the threshold at 0 K of dissociative attachment, with the electron on what remains, in eV", "methods_and_checks": ["A threshold is the least energy that an electron has to bring for the parts at rest, with no barrier or resonance calculated, and a negative one means that the step gives out energy. Single points in PySCF, in a triple-zeta basis with diffuse functions (quadruple zeta for CCSD(T)), on ωB97X-D3(BJ) structures, with a shared spin–orbit shift and, unless the value is vertical, zero-point energy. A member may never have been made. Each ion has the lowest form that any start reached. Other isomers weren't searched for, and may lie lower. Thresholds of attachment aren't checked against measurements."], "members": [{"member": "e⁻ + CH2Br2 → CHBr2⁻ + H", "ωB97M-V": 2.44, "PBE0-D3(BJ)": 2.42, "r²SCAN-D4": 2.33, "B2GP-PLYP-D3(BJ)": 2.43, "CCSD(T)": 2.39}, {"member": "e⁻ + SiH2Br2 → SiHBr2⁻ + H", "ωB97M-V": 1.18, "PBE0-D3(BJ)": 1.15, "r²SCAN-D4": 1.23, "B2GP-PLYP-D3(BJ)": 1.23, "CCSD(T)": 1.24}, {"member": "e⁻ + GeH2Br2 → GeHBr2⁻ + H", "ωB97M-V": 0.15, "PBE0-D3(BJ)": 0.15, "r²SCAN-D4": 0.17, "B2GP-PLYP-D3(BJ)": 0.19, "CCSD(T)": 0.24}, {"member": "e⁻ + SnH2Br2 → SnHBr2⁻ + H", "ωB97M-V": -0.31, "PBE0-D3(BJ)": -0.37, "r²SCAN-D4": -0.36, "B2GP-PLYP-D3(BJ)": -0.42, "CCSD(T)": -0.32}], "agreement": {"margin": 0.05, "all methods": {"on_each_member's_sign": {"agree": 4, "disagree": 0}, "on_each_pair's_order": {"agree": 6, "disagree": 0}}, "PBE0-D3(BJ) against ωB97M-V": {"on_each_member's_sign": {"agree": 4, "disagree": 0}, "on_each_pair's_order": {"agree": 6, "disagree": 0}, "mean_difference": -0.0275, "mean_absolute_difference_as_percent_of_the_mean_size": 2.7, "mean_absolute_difference_in_changes_between_members_as_percent_of_their_mean_size": 2.0}, "r²SCAN-D4 against ωB97M-V": {"on_each_member's_sign": {"agree": 4, "disagree": 0}, "on_each_pair's_order": {"agree": 6, "disagree": 0}, "mean_difference": -0.0225, "mean_absolute_difference_as_percent_of_the_mean_size": 5.6, "mean_absolute_difference_in_changes_between_members_as_percent_of_their_mean_size": 5.9}, "B2GP-PLYP-D3(BJ) against ωB97M-V": {"on_each_member's_sign": {"agree": 4, "disagree": 0}, "on_each_pair's_order": {"agree": 6, "disagree": 0}, "mean_difference": -0.0075, "mean_absolute_difference_as_percent_of_the_mean_size": 5.1, "mean_absolute_difference_in_changes_between_members_as_percent_of_their_mean_size": 5.7}, "CCSD(T) against ωB97M-V": {"on_each_member's_sign": {"agree": 4, "disagree": 0}, "on_each_pair's_order": {"agree": 6, "disagree": 0}, "mean_difference": 0.0225, "mean_absolute_difference_as_percent_of_the_mean_size": 5.1, "mean_absolute_difference_in_changes_between_members_as_percent_of_their_mean_size": 5.3}}}]}